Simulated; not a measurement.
{"material": "WSi₂ on 4H-SiC(0001)", "family": "contacts to silicon carbide", "design": {"semiconductor": "4H-SiC", "face": "(0001)", "contact": "WSi2"}, "name": "WSi₂ on 4H-SiC(0001)", "semiconductor": "4H-SiC", "semiconductor_face": "(0001)", "contact": "WSi2", "contact_structure": "MoSi₂ type", "contact_space_group": "I4/mmm", "spin": "none, so any magnetic order is left out", "terminating_element": null, "segregated_element": null, "method": "Periodic cells of alternating semiconductor and contact, each with two interfaces and its own orientation of the contact, which takes the strain. The learned potential PET-MAD chose each cell's endings and arrangement. Our DFT code then relaxed all but the semiconductor's middle in r²SCAN (PAW, 480 eV). A barrier joins r²SCAN's Fermi level to the bulk's HSE06 band edges through the electrostatic potential in that middle, with spin–orbit coupling in the valence edge. It is the named face's, and the interface energy is the mean of that face's and the opposite one's. The interface energy is against the bulk semiconductor and the strained contact, whose strain energy is the learned potential's, at the chemical potentials given, and against the pure element for any added atoms. A relaxation has settled once its forces are under 0.12 eV/Å and the next step promises under 0.03 eV, or once they are under 0.35 eV/Å and two steps have gained under 0.03 eV.", "check_against_measurements": {"summary": "This method failed its comparison with measurements on such contacts. Against 8 published barriers of cleanly laid or reacted contacts on bare 6H-SiC, it was 0.39 eV off (root mean square), and 0.18 eV too high on average. Seven more, on oxygen-covered 3C-SiC, were 0.71 eV too low. Over all 15, the difference between two contacts was 0.51 eV off, which is worse than the 0.41 eV of predicting none, and had the right sign in only 12 of 23 pairs that differ by 0.2 eV or more. Most compounds, and interface energies, are unchecked. The calculated gaps are 0.11 to 0.14 eV under the measured ones in Hara's thesis (Kyoto University). So these values are this method's, and aren't known to be a real contact's.", "properties": {}}, "notes": ["on this polar face the barrier is rough, as the potential's slope in the semiconductor's middle is followed in a straight line to the face", "every interface is clean and at 0 K; the search lets the outer 3 to 4 Å of each crystal mix, which for a reactive metal can take up most or all of the contact, as that may be only 11 Å thick", "the search is short and can miss the lowest arrangement, and the barriers have no image lowering or band bending", "the k-mesh is shifted to leave out the zone's centre, so states at a band's very edge aren't sampled; a negative barrier means that the Fermi level lies in the band, and its size is rough", "VASP supplied the band edges' small steps from the k-mesh to the true extrema, and the spin–orbit shift", "the search could add or remove outer atoms, so the element that meets the contact needn't be the one that usually ends this face"], "electron_barrier_eV": 1.9, "hole_barrier_eV": 1.24, "hse06_band_gap_eV": 3.14, "interface_energy_J_per_m2": 2.44, "values_are": "means over the cells", "cells_without_a_result": 0, "barrier_standard_error_eV": 0.19, "barrier_standard_error_is": "from the 0.27 eV by which such a contact's cells usually scatter", "chemical_potentials_against_the_elements_eV": {"Si": -0.23, "C": -0.48, "W": -0.47}, "cells": [{"contact_face": "(110)", "contact_strains_percent": [2.4, 1.6], "area_angstrom2": 73.7, "formula": "C81Si128W22", "electron_barrier_eV": 2.06, "hole_barrier_eV": 1.08, "interface_energy_J_per_m2": 2.6, "rough_electron_barrier_at_the_opposite_face_eV": 1.62, "k_mesh": [4, 4, 1], "largest_force_eV_per_angstrom": 0.195, "relaxation_settled": true, "thickest_mixed_layer_angstrom": 0.0, "contact_atoms": 69, "contact_atoms_over_3.6_angstrom_from_the_semiconductors": 48, "structure_from_the_learned_potential": {"lattice_angstrom": [[9.227, 0.0, 0.0], [-4.614, 7.991, 0.0], [-3.88, 3.074, 36.378]], "species": ["Si", "Si", "Si", "Si", "W", "Si", "Si", "Si", "Si", "W", "W", "W", "W", "W", "Si", "Si", "Si", "Si", "Si", "Si", "Si", "C", "C", "C", "C", "C", "C", "C", "C", "C", "Si", "Si", "Si", "Si", "Si", "Si", "Si", "Si", "Si", "C", "C", "C", "C", "C", "C", "C", "C", "C", "Si", "Si", "Si", "Si", "Si", "Si", "Si", "Si", "Si", "C", "C", "C", "C", "C", "C", "C", "C", "C", "Si", "Si", "Si", "Si", "Si", "Si", "Si", "Si", "Si", "C", "C", "C", "C", "C", "C", "C", "C", "C", "Si", "Si", "Si", "Si", "Si", "Si", "Si", "Si", "Si", "C", "C", "C", "C", "C", "C", "C", "C", "C", "Si", "Si", "Si", "Si", "Si", "Si", "Si", "Si", "Si", "C", "C", "C", "C", "C", "C", "C", "C", "C", "Si", "Si", "Si", "Si", "Si", "Si", "Si", "Si", "Si", "C", "C", "C", "C", "C", "C", "C", "C", "C", "Si", "Si", "Si", "Si", "Si", "Si", "Si", "Si", "Si", "C", "C", "C", "C", "C", "C", "C", "C", "C", "Si", "Si", "Si", "Si", "Si", "Si", "Si", "Si", "Si", "C", "C", "C", "C", "C", "C", "C", "C", "C", "Si", "Si", "Si", "Si", "Si", "Si", "Si", "Si", "Si", "Si", "Si", "W", "W", "Si", "Si", "Si", "Si", "Si", "Si", "W", "W", "W", "W", "Si", "Si", "Si", "Si", "W", "W", "Si", "Si", "Si", "Si", "Si", "Si", "Si", "Si", "W", "W", "W", "W", "Si", "Si", "Si", "Si", "Si", "Si", "Si", "Si", "W", "W", "W", "W", "Si", "Si", "Si", "Si"], "cartesian_positions_angstrom": [[4.669, 5.352, -14.635], [6.958, 1.392, -14.629], [-2.246, 6.712, -14.622], [0.061, 2.711, -14.617], [0.09, 0.064, -14.621], [2.355, 1.375, -14.432], [2.387, 6.717, -14.391], [0.105, 5.404, -14.401], [4.582, 2.662, -14.347], [-2.233, 4.058, -14.591], [2.355, 4.061, -14.466], [4.679, 0.03, -14.465], [-3.202, 5.614, -12.533], [-1.35, 2.405, -12.524], [1.127, 3.046, -12.32], [-1.418, 7.45, -12.322], [3.438, 5.324, -12.269], [6.324, 0.325, -12.268], [5.346, 3.071, -12.185], [-0.611, 4.97, -12.163], [4.29, 7.804, -12.174], [1.548, 2.685, -10.467], [-1.514, 7.986, -10.467], [4.67, 2.694, -10.422], [3.057, 5.306, -10.388], [1.51, 7.984, -10.388], [-0.039, 5.303, -10.358], [-3.085, 5.34, -10.335], [-1.531, 2.646, -10.332], [4.6, 7.98, -10.32], [3.11, 1.793, -9.908], [-3.065, 7.1, -9.78], [0.005, 1.783, -9.781], [1.522, 4.439, -9.782], [-0.007, 7.087, -9.783], [4.625, 4.457, -9.743], [6.173, 1.774, -9.738], [3.051, 7.088, -9.749], [-1.581, 4.413, -9.717], [3.083, 1.778, -7.957], [1.53, 4.434, -7.886], [-0.006, 7.096, -7.886], [0.015, 1.776, -7.876], [-3.066, 7.113, -7.876], [4.608, 4.437, -7.856], [3.067, 7.097, -7.866], [6.147, 1.769, -7.854], [-1.546, 4.433, -7.832], [1.554, 0.894, -7.265], [3.072, 3.542, -7.262], [4.604, 0.885, -7.262], [4.619, 6.219, -7.243], [7.697, 0.888, -7.242], [-1.542, 6.214, -7.236], [-0.002, 3.545, -7.236], [1.531, 6.209, -7.242], [6.144, 3.545, -7.222], [1.535, 6.213, -5.349], [4.608, 0.886, -5.359], [3.072, 3.546, -5.359], [4.616, 6.217, -5.348], [7.693, 0.887, -5.348], [6.148, 3.549, -5.335], [-1.538, 6.216, -5.343], [1.546, 0.892, -5.361], [0.001, 3.55, -5.343], [3.076, 7.102, -4.725], [6.149, 1.772, -4.726], [4.61, 4.438, -4.726], [-3.074, 7.107, -4.727], [0.005, 1.774, -4.727], [-1.538, 4.438, -4.722], [-0.002, 7.103, -4.725], [3.076, 1.775, -4.726], [1.538, 4.436, -4.725], [3.076, 7.103, -2.836], [6.152, 1.776, -2.836], [4.614, 4.44, -2.836], [-3.076, 7.103, -2.836], [0.0, 1.776, -2.836], [-1.538, 4.44, -2.836], [0.0, 7.103, -2.836], [3.076, 1.776, -2.836], [1.538, 4.44, -2.836], [0.0, 0.0, -2.205], [7.69, 2.664, -2.205], [6.152, 5.327, -2.205], [-1.538, 7.991, -2.205], [1.538, 2.664, -2.205], [0.0, 5.327, -2.205], [1.538, 7.991, -2.205], [4.614, 2.664, -2.205], [3.076, 5.327, -2.205], [0.0, 0.0, -0.312], [7.69, 2.664, -0.312], [6.152, 5.327, -0.312], [-1.538, 7.991, -0.312], [1.538, 2.664, -0.312], [0.0, 5.327, -0.312], [1.538, 7.991, -0.312], [4.614, 2.664, -0.312], [3.076, 5.327, -0.312], [3.076, 7.103, 0.312], [6.152, 1.776, 0.312], [4.614, 4.44, 0.312], [-3.076, 7.103, 0.312], [0.0, 1.776, 0.312], [-1.538, 4.44, 0.312], [0.0, 7.103, 0.312], [3.076, 1.776, 0.312], [1.538, 4.44, 0.312], [3.076, 7.103, 2.199], [6.152, 1.776, 2.199], [4.614, 4.44, 2.199], [-3.076, 7.103, 2.199], [0.0, 1.776, 2.199], [-1.538, 4.44, 2.199], [0.0, 7.103, 2.199], [3.076, 1.776, 2.199], [1.538, 4.44, 2.199], [1.538, 6.215, 2.83], [4.614, 0.888, 2.83], [3.076, 3.552, 2.83], [4.614, 6.215, 2.83], [7.69, 0.888, 2.83], [6.152, 3.552, 2.83], [-1.538, 6.215, 2.83], [1.538, 0.888, 2.83], [0.0, 3.552, 2.83], [1.545, 6.22, 4.726], [4.618, 0.888, 4.717], [3.078, 3.558, 4.717], [4.608, 6.22, 4.73], [7.689, 0.883, 4.73], [6.15, 3.552, 4.731], [-1.537, 6.217, 4.729], [1.536, 0.887, 4.719], [0.0, 3.553, 4.729], [3.076, 7.105, 5.385], [6.155, 1.771, 5.354], [4.611, 4.447, 5.355], [-3.083, 7.103, 5.349], [-0.004, 1.771, 5.349], [-1.54, 4.44, 5.356], [0.009, 7.105, 5.346], [3.078, 1.779, 5.321], [1.543, 4.447, 5.346], [3.082, 1.781, 7.188], [1.546, 4.451, 7.23], [0.012, 7.107, 7.23], [-0.005, 1.768, 7.236], [-3.086, 7.107, 7.237], [-1.541, 4.44, 7.25], [4.608, 4.448, 7.247], [6.155, 1.769, 7.247], [3.077, 7.106, 7.302], [1.542, 2.666, 7.805], [-1.536, 7.997, 7.806], [4.614, 2.666, 7.836], [0.006, 5.333, 7.863], [6.144, 5.336, 7.882], [7.691, 2.658, 7.881], [-4.604, 7.999, 7.931], [3.074, 5.321, 7.931], [1.529, 7.996, 7.93], [1.55, 2.66, 9.66], [3.078, 0.018, 9.662], [0.004, 5.331, 9.752], [4.608, 2.661, 9.716], [7.694, 2.659, 9.789], [-3.083, 5.34, 9.79], [6.116, 0.009, 9.863], [3.064, 5.299, 9.864], [0.029, 0.018, 9.871], [3.064, 1.773, 10.278], [-1.528, 4.45, 10.359], [1.486, 4.367, 10.434], [-0.09, 7.097, 10.432], [0.057, 1.85, 10.438], [-2.984, 7.122, 10.44], [4.64, 4.39, 10.462], [6.122, 1.827, 10.462], [3.071, 7.105, 10.524], [3.101, 1.794, 12.674], [-1.512, 4.462, 12.729], [0.791, 3.143, 12.866], [-1.503, 7.112, 12.867], [0.791, 0.462, 12.885], [0.825, 5.809, 12.906], [5.376, 5.793, 12.892], [7.702, 1.768, 12.893], [5.439, 0.469, 12.907], [3.12, 4.484, 12.91], [5.42, 3.135, 12.9], [3.102, 7.124, 13.041], [1.97, 1.144, 15.094], [-0.372, 5.12, 15.109], [6.545, 3.783, 15.066], [4.272, 2.472, 15.069], [-0.344, 2.482, 15.08], [-2.642, 6.459, 15.081], [6.562, 1.14, 15.16], [4.261, 5.124, 15.162], [1.94, 3.777, 15.088], [-0.376, 7.788, 15.088], [1.949, 6.457, 15.157], [4.265, 7.794, 15.159], [0.829, 0.482, 17.364], [-1.494, 4.468, 17.35], [5.42, 0.469, 17.351], [3.114, 4.463, 17.352], [3.105, 7.127, 17.376], [5.41, 3.13, 17.354], [-1.509, 7.125, 17.359], [0.797, 3.132, 17.359], [3.094, 1.788, 17.353], [0.774, 5.776, 17.37], [7.714, 1.793, 17.351], [5.408, 5.787, 17.352], [-0.328, 2.468, 19.605], [-2.641, 6.473, 19.607], [4.269, 2.465, 19.61], [1.944, 6.451, 19.641], [6.564, 1.131, 19.562], [4.257, 5.126, 19.566], [1.963, 1.136, 19.623], [-0.365, 5.119, 19.634], [1.933, 3.776, 19.604], [-0.376, 7.774, 19.601], [6.567, 3.79, 19.586], [4.27, 7.792, 19.628]]}, "structure_relaxed_in_r2scan": {"lattice_angstrom": [[9.227, 0.0, 0.0], [-4.614, 7.991, 0.0], [-3.901, 3.062, 36.316]], "species": ["Si", "Si", "Si", "Si", "W", "Si", "Si", "Si", "Si", "W", "W", "W", "W", "W", "Si", "Si", "Si", "Si", "Si", "Si", "Si", "C", "C", "C", "C", "C", "C", "C", "C", "C", "Si", "Si", "Si", "Si", "Si", "Si", "Si", "Si", "Si", "C", "C", "C", "C", "C", "C", "C", "C", "C", "Si", "Si", "Si", "Si", "Si", "Si", "Si", "Si", "Si", "C", "C", "C", "C", "C", "C", "C", "C", "C", "Si", "Si", "Si", "Si", "Si", "Si", "Si", "Si", "Si", "C", "C", "C", "C", "C", "C", "C", "C", "C", "Si", "Si", "Si", "Si", "Si", "Si", "Si", "Si", "Si", "C", "C", "C", "C", "C", "C", "C", "C", "C", "Si", "Si", "Si", "Si", "Si", "Si", "Si", "Si", "Si", "C", "C", "C", "C", "C", "C", "C", "C", "C", "Si", "Si", "Si", "Si", "Si", "Si", "Si", "Si", "Si", "C", "C", "C", "C", "C", "C", "C", "C", "C", "Si", "Si", "Si", "Si", "Si", "Si", "Si", "Si", "Si", "C", "C", "C", "C", "C", "C", "C", "C", "C", "Si", "Si", "Si", "Si", "Si", "Si", "Si", "Si", "Si", "C", "C", "C", "C", "C", "C", "C", "C", "C", "Si", "Si", "Si", "Si", "Si", "Si", "Si", "Si", "Si", "Si", "Si", "W", "W", "Si", "Si", "Si", "Si", "Si", "Si", "W", "W", "W", "W", "Si", "Si", "Si", "Si", "W", "W", "Si", "Si", "Si", "Si", "Si", "Si", "Si", "Si", "W", "W", "W", "W", "Si", "Si", "Si", "Si", "Si", "Si", "Si", "Si", "W", "W", "W", "W", "Si", "Si", "Si", "Si"], "cartesian_positions_angstrom": [[4.665, 5.369, -14.549], [6.966, 1.377, -14.56], [-2.256, 6.738, -14.556], [0.077, 2.702, -14.562], [0.101, 0.08, -14.582], [2.369, 1.381, -14.316], [2.391, 6.723, -14.295], [0.109, 5.414, -14.337], [4.604, 2.681, -14.306], [-2.241, 4.049, -14.354], [2.356, 4.061, -14.391], [4.676, 0.043, -14.394], [-3.305, 5.835, -12.471], [-1.236, 2.239, -12.484], [1.199, 2.926, -12.319], [-1.468, 7.571, -12.316], [3.412, 5.285, -12.261], [6.277, 0.324, -12.261], [5.449, 3.16, -12.165], [-0.734, 4.922, -12.202], [4.262, 7.809, -12.162], [1.56, 2.669, -10.459], [-1.522, 8.008, -10.456], [4.698, 2.715, -10.429], [3.044, 5.303, -10.392], [1.5, 7.978, -10.392], [-0.061, 5.293, -10.422], [-3.092, 5.342, -10.342], [-1.531, 2.641, -10.34], [4.598, 7.98, -10.312], [3.134, 1.81, -9.891], [-3.064, 7.109, -9.76], [0.01, 1.783, -9.763], [1.508, 4.432, -9.796], [-0.021, 7.082, -9.793], [4.618, 4.463, -9.734], [6.174, 1.77, -9.736], [3.046, 7.086, -9.74], [-1.581, 4.412, -9.714], [3.087, 1.782, -7.951], [1.526, 4.436, -7.898], [-0.01, 7.095, -7.896], [0.018, 1.78, -7.868], [-3.061, 7.116, -7.867], [4.607, 4.446, -7.856], [3.062, 7.095, -7.865], [6.154, 1.769, -7.858], [-1.546, 4.433, -7.844], [1.558, 0.9, -7.255], [3.071, 3.545, -7.262], [4.607, 0.888, -7.262], [4.618, 6.224, -7.24], [7.698, 0.886, -7.24], [-1.54, 6.214, -7.236], [-0.0, 3.549, -7.237], [1.524, 6.207, -7.246], [6.142, 3.546, -7.224], [1.532, 6.212, -5.354], [4.608, 0.884, -5.361], [3.07, 3.548, -5.361], [4.615, 6.218, -5.349], [7.693, 0.887, -5.348], [6.148, 3.549, -5.338], [-1.537, 6.215, -5.347], [1.545, 0.892, -5.355], [0.001, 3.552, -5.348], [3.074, 7.102, -4.724], [6.149, 1.772, -4.725], [4.609, 4.439, -4.725], [-3.074, 7.106, -4.724], [0.004, 1.776, -4.724], [-1.538, 4.439, -4.72], [-0.004, 7.104, -4.722], [3.076, 1.776, -4.725], [1.537, 4.436, -4.722], [3.076, 7.103, -2.836], [6.152, 1.776, -2.836], [4.614, 4.44, -2.836], [-3.076, 7.103, -2.836], [0.0, 1.776, -2.836], [-1.538, 4.44, -2.836], [0.0, 7.103, -2.836], [3.076, 1.776, -2.836], [1.538, 4.44, -2.836], [0.0, 0.0, -2.205], [7.69, 2.664, -2.205], [6.152, 5.327, -2.205], [-1.538, 7.991, -2.205], [1.538, 2.664, -2.205], [0.0, 5.327, -2.205], [1.538, 7.991, -2.205], [4.614, 2.664, -2.205], [3.076, 5.327, -2.205], [0.0, 0.0, -0.312], [7.69, 2.664, -0.312], [6.152, 5.327, -0.312], [-1.538, 7.991, -0.312], [1.538, 2.664, -0.312], [0.0, 5.327, -0.312], [1.538, 7.991, -0.312], [4.614, 2.664, -0.312], [3.076, 5.327, -0.312], [3.076, 7.103, 0.312], [6.152, 1.776, 0.312], [4.614, 4.44, 0.312], [-3.076, 7.103, 0.312], [0.0, 1.776, 0.312], [-1.538, 4.44, 0.312], [0.0, 7.103, 0.312], [3.076, 1.776, 0.312], [1.538, 4.44, 0.312], [3.076, 7.103, 2.199], [6.152, 1.776, 2.199], [4.614, 4.44, 2.199], [-3.076, 7.103, 2.199], [0.0, 1.776, 2.199], [-1.538, 4.44, 2.199], [0.0, 7.103, 2.199], [3.076, 1.776, 2.199], [1.538, 4.44, 2.199], [1.538, 6.215, 2.83], [4.614, 0.888, 2.83], [3.076, 3.552, 2.83], [4.614, 6.215, 2.83], [7.69, 0.888, 2.83], [6.152, 3.552, 2.83], [-1.538, 6.215, 2.83], [1.538, 0.888, 2.83], [0.0, 3.552, 2.83], [1.544, 6.218, 4.726], [4.618, 0.885, 4.714], [3.076, 3.557, 4.714], [4.608, 6.217, 4.728], [7.688, 0.882, 4.728], [6.149, 3.55, 4.728], [-1.54, 6.217, 4.727], [1.535, 0.886, 4.717], [-0.0, 3.549, 4.727], [3.076, 7.103, 5.385], [6.153, 1.769, 5.352], [4.609, 4.444, 5.352], [-3.085, 7.103, 5.349], [-0.004, 1.769, 5.349], [-1.54, 4.439, 5.351], [0.007, 7.103, 5.345], [3.079, 1.778, 5.317], [1.541, 4.446, 5.345], [3.08, 1.779, 7.181], [1.542, 4.451, 7.227], [0.011, 7.102, 7.227], [-0.005, 1.763, 7.235], [-3.09, 7.107, 7.235], [-1.545, 4.437, 7.242], [4.607, 4.447, 7.242], [6.155, 1.767, 7.242], [3.073, 7.102, 7.311], [1.54, 2.665, 7.799], [-1.536, 7.994, 7.801], [4.614, 2.664, 7.827], [0.001, 5.329, 7.858], [6.142, 5.336, 7.873], [7.691, 2.654, 7.873], [-4.605, 7.997, 7.938], [3.071, 5.312, 7.932], [1.521, 7.996, 7.932], [1.556, 2.658, 9.654], [3.079, 0.021, 9.657], [-0.004, 5.326, 9.744], [4.611, 2.662, 9.708], [7.694, 2.657, 9.772], [-3.082, 5.337, 9.772], [6.119, 0.006, 9.873], [3.064, 5.298, 9.873], [0.029, 0.019, 9.884], [3.069, 1.774, 10.269], [-1.538, 4.442, 10.341], [1.478, 4.362, 10.432], [-0.097, 7.091, 10.433], [0.059, 1.855, 10.444], [-2.979, 7.117, 10.445], [4.647, 4.393, 10.457], [6.129, 1.828, 10.456], [3.075, 7.104, 10.55], [3.078, 1.794, 12.638], [-1.544, 4.438, 12.686], [0.767, 3.124, 12.881], [-1.53, 7.104, 12.881], [0.79, 0.464, 12.864], [0.786, 5.783, 12.887], [5.349, 5.792, 12.867], [7.684, 1.746, 12.866], [5.409, 0.44, 12.871], [3.082, 4.475, 12.874], [5.391, 3.121, 12.906], [3.081, 7.112, 13.067], [1.949, 1.133, 15.114], [-0.392, 5.105, 15.125], [6.529, 3.774, 15.045], [4.241, 2.457, 15.042], [-0.374, 2.463, 15.067], [-2.674, 6.446, 15.066], [6.54, 1.123, 15.158], [4.24, 5.114, 15.159], [1.922, 3.778, 15.072], [-0.386, 7.777, 15.072], [1.915, 6.44, 15.143], [4.253, 7.79, 15.146], [0.794, 0.464, 17.376], [-1.518, 4.458, 17.348], [5.391, 0.456, 17.34], [3.085, 4.449, 17.337], [3.082, 7.114, 17.401], [5.39, 3.117, 17.381], [-1.532, 7.115, 17.365], [0.774, 3.117, 17.364], [3.07, 1.778, 17.352], [0.76, 5.776, 17.379], [7.693, 1.786, 17.337], [5.389, 5.78, 17.339], [-0.362, 2.454, 19.607], [-2.675, 6.461, 19.609], [4.24, 2.452, 19.612], [1.931, 6.448, 19.669], [6.552, 1.092, 19.574], [4.22, 5.136, 19.569], [1.934, 1.122, 19.642], [-0.387, 5.112, 19.652], [1.914, 3.773, 19.604], [-0.393, 7.773, 19.607], [6.554, 3.793, 19.596], [4.23, 7.773, 19.664]]}}, {"contact_face": "(110)", "contact_strains_percent": [4.3, 3.5], "area_angstrom2": 57.4, "formula": "C64Si99W16", "electron_barrier_eV": 1.74, "hole_barrier_eV": 1.4, "interface_energy_J_per_m2": 2.27, "rough_electron_barrier_at_the_opposite_face_eV": 1.47, "k_mesh": [4, 4, 1], "largest_force_eV_per_angstrom": 0.075, "relaxation_settled": true, "thickest_mixed_layer_angstrom": 0.0, "contact_atoms": 51, "contact_atoms_over_3.6_angstrom_from_the_semiconductors": 30, "structure_from_the_learned_potential": {"lattice_angstrom": [[-1.538, 7.991, 0.0], [-6.152, -5.327, 0.0], [0.769, 2.189, 36.348]], "species": ["Si", "Si", "Si", "Si", "Si", "Si", "W", "W", "W", "W", "Si", "Si", "Si", "Si", "Si", "Si", "C", "C", "C", "C", "C", "C", "C", "Si", "Si", "Si", "Si", "Si", "Si", "Si", "C", "C", "C", "C", "C", "C", "C", "Si", "Si", "Si", "Si", "Si", "Si", "Si", "C", "C", "C", "C", "C", "C", "C", "Si", "Si", "Si", "Si", "Si", "Si", "Si", "C", "C", "C", "C", "C", "C", "C", "Si", "Si", "Si", "Si", "Si", "Si", "Si", "C", "C", "C", "C", "C", "C", "C", "Si", "Si", "Si", "Si", "Si", "Si", "Si", "C", "C", "C", "C", "C", "C", "C", "Si", "Si", "Si", "Si", "Si", "Si", "Si", "C", "C", "C", "C", "C", "C", "C", "Si", "Si", "Si", "Si", "Si", "Si", "Si", "C", "C", "C", "C", "C", "C", "C", "Si", "Si", "Si", "Si", "Si", "Si", "Si", "C", "C", "C", "C", "C", "C", "C", "Si", "Si", "Si", "Si", "Si", "Si", "Si", "C", "Si", "Si", "W", "Si", "Si", "W", "W", "Si", "Si", "W", "W", "Si", "Si", "Si", "W", "Si", "Si", "Si", "Si", "Si", "Si", "W", "W", "W", "Si", "Si", "Si", "Si", "Si", "Si", "W", "W", "W", "Si", "Si", "Si"], "cartesian_positions_angstrom": [[-1.011, 4.495, -14.581], [-5.122, 0.946, -14.574], [-0.482, 1.809, -14.423], [-5.642, 3.632, -14.422], [-3.649, 5.419, -14.336], [-2.477, 0.05, -14.32], [-1.554, 7.196, -14.553], [-4.568, -1.746, -14.532], [-3.076, 2.73, -14.366], [-6.156, 0.037, -12.48], [-2.515, 5.326, -12.267], [-3.637, 0.013, -12.255], [-4.762, 2.315, -12.26], [-1.4, 3.031, -12.253], [-5.151, -2.32, -12.215], [-7.168, 2.38, -12.208], [-3.063, 5.329, -10.443], [-3.088, -0.028, -10.427], [-4.645, -2.66, -10.416], [-7.66, 2.666, -10.397], [-4.595, 2.652, -10.391], [-1.563, 2.661, -10.382], [-6.156, 0.002, -10.276], [-1.532, -0.888, -9.825], [-4.616, 4.441, -9.852], [-3.076, 1.764, -9.78], [-4.636, -0.889, -9.73], [-1.53, 4.442, -9.722], [-6.167, -3.556, -9.774], [-6.134, 1.757, -9.71], [-1.535, -0.888, -7.917], [-4.614, 4.443, -7.93], [-3.077, 1.763, -7.887], [-6.157, -3.552, -7.886], [-4.606, -0.898, -7.851], [-1.552, 4.433, -7.848], [-6.147, 1.787, -7.839], [-3.065, -1.783, -7.256], [-3.089, 3.544, -7.251], [-1.538, 0.881, -7.251], [-1.541, 6.218, -7.24], [-6.148, 3.564, -7.247], [-6.155, -1.78, -7.232], [-4.61, 0.882, -7.229], [-1.537, 0.885, -5.355], [-3.084, 3.548, -5.355], [-6.153, -1.777, -5.344], [-1.54, 6.218, -5.348], [-3.069, -1.78, -5.357], [-4.612, 0.886, -5.342], [-6.149, 3.559, -5.353], [-6.152, -3.552, -4.724], [-1.543, 4.438, -4.726], [-4.61, -0.892, -4.725], [-6.151, 1.779, -4.726], [-1.538, -0.889, -4.723], [-3.075, 1.774, -4.724], [-4.613, 4.44, -4.722], [-6.152, -3.552, -2.836], [-1.538, 4.44, -2.836], [-4.614, -0.888, -2.836], [-6.152, 1.776, -2.836], [-1.538, -0.888, -2.836], [-3.076, 1.776, -2.836], [-4.614, 4.44, -2.836], [-4.614, -2.664, -2.205], [-6.152, 0.0, -2.205], [-3.076, 0.0, -2.205], [-4.614, 2.664, -2.205], [0.0, 0.0, -2.205], [-1.538, 2.664, -2.205], [-3.076, 5.327, -2.205], [-4.614, -2.664, -0.312], [-6.152, 0.0, -0.312], [-3.076, 0.0, -0.312], [-4.614, 2.664, -0.312], [0.0, 0.0, -0.312], [-1.538, 2.664, -0.312], [-3.076, 5.327, -0.312], [-6.152, -3.552, 0.312], [-1.538, 4.44, 0.312], [-4.614, -0.888, 0.312], [-6.152, 1.776, 0.312], [-1.538, -0.888, 0.312], [-3.076, 1.776, 0.312], [-4.614, 4.44, 0.312], [-6.152, -3.552, 2.199], [-1.538, 4.44, 2.199], [-4.614, -0.888, 2.199], [-6.152, 1.776, 2.199], [-1.538, -0.888, 2.199], [-3.076, 1.776, 2.199], [-4.614, 4.44, 2.199], [-1.538, 0.888, 2.83], [-3.076, 3.552, 2.83], [-6.152, -1.776, 2.83], [-1.538, 6.215, 2.83], [-3.076, -1.776, 2.83], [-4.614, 0.888, 2.83], [-6.152, 3.552, 2.83], [-1.536, 0.892, 4.724], [-3.076, 3.556, 4.728], [-6.15, -1.776, 4.725], [-1.532, 6.21, 4.725], [-3.076, -1.776, 4.723], [-4.609, 0.892, 4.726], [-6.155, 3.552, 4.731], [-6.155, -3.547, 5.361], [-1.534, 4.432, 5.359], [-4.615, -0.885, 5.344], [-6.149, 1.774, 5.351], [-1.532, -0.888, 5.334], [-3.07, 1.783, 5.354], [-4.618, 4.44, 5.355], [-1.527, -0.886, 7.21], [-4.617, -0.876, 7.227], [-6.15, 1.771, 7.241], [-3.068, 1.785, 7.246], [-4.623, 4.442, 7.247], [-1.534, 4.425, 7.254], [-6.157, -3.539, 7.257], [-3.066, -0.002, 7.826], [-3.068, 5.333, 7.845], [-7.685, 2.672, 7.86], [-4.614, 2.656, 7.875], [-4.624, -2.639, 7.881], [-6.158, -0.004, 7.888], [-1.54, 2.658, 7.94], [-3.048, -0.014, 9.695], [-3.073, 5.339, 9.717], [-7.676, 2.678, 9.746], [-4.616, -2.612, 9.774], [-4.619, 2.651, 9.78], [-6.169, -0.008, 9.798], [-1.548, 2.64, 9.883], [-4.614, 4.459, 10.304], [-1.512, -0.885, 10.338], [-6.17, 1.779, 10.393], [-4.579, -0.813, 10.414], [-3.121, 1.69, 10.452], [-1.581, 4.451, 10.498], [-6.098, -3.556, 10.509], [-4.592, 4.474, 12.126], [-1.27, -0.451, 12.763], [-6.403, 1.418, 12.789], [-3.84, 0.488, 12.93], [-5.942, -1.294, 12.954], [-1.718, 2.248, 12.995], [-2.222, 4.831, 13.02], [-5.434, -3.884, 13.031], [-3.497, -2.008, 13.064], [-4.17, 2.973, 13.089], [-2.289, -1.282, 15.15], [-5.386, 2.241, 15.164], [-1.275, 5.8, 15.145], [-0.239, 0.488, 15.15], [-4.865, -0.381, 15.166], [-0.755, 3.146, 15.25], [-2.808, 1.335, 15.174], [-3.274, 4.048, 15.198], [-4.388, -3.085, 15.205], [-3.292, -2.16, 17.414], [-6.388, 1.378, 17.398], [-1.76, 2.267, 17.427], [-5.371, -3.967, 17.422], [-2.306, 4.932, 17.411], [-3.83, 0.474, 17.408], [-1.288, -0.429, 17.411], [-4.364, 3.126, 17.396], [-5.904, -1.316, 17.436], [-4.835, -0.405, 19.652], [-0.254, 0.468, 19.654], [-3.292, 4.057, 19.653], [-0.794, 3.17, 19.654], [-2.268, -1.319, 19.651], [-5.369, 2.245, 19.616], [-2.796, 1.366, 19.66], [-4.362, -3.082, 19.65], [-1.301, 5.773, 19.656]]}, "structure_relaxed_in_r2scan": {"lattice_angstrom": [[-1.538, 7.991, 0.0], [-6.152, -5.327, 0.0], [0.788, 2.259, 36.32]], "species": ["Si", "Si", "Si", "Si", "Si", "Si", "W", "W", "W", "W", "Si", "Si", "Si", "Si", "Si", "Si", "C", "C", "C", "C", "C", "C", "C", "Si", "Si", "Si", "Si", "Si", "Si", "Si", "C", "C", "C", "C", "C", "C", "C", "Si", "Si", "Si", "Si", "Si", "Si", "Si", "C", "C", "C", "C", "C", "C", "C", "Si", "Si", "Si", "Si", "Si", "Si", "Si", "C", "C", "C", "C", "C", "C", "C", "Si", "Si", "Si", "Si", "Si", "Si", "Si", "C", "C", "C", "C", "C", "C", "C", "Si", "Si", "Si", "Si", "Si", "Si", "Si", "C", "C", "C", "C", "C", "C", "C", "Si", "Si", "Si", "Si", "Si", "Si", "Si", "C", "C", "C", "C", "C", "C", "C", "Si", "Si", "Si", "Si", "Si", "Si", "Si", "C", "C", "C", "C", "C", "C", "C", "Si", "Si", "Si", "Si", "Si", "Si", "Si", "C", "C", "C", "C", "C", "C", "C", "Si", "Si", "Si", "Si", "Si", "Si", "Si", "C", "Si", "Si", "W", "Si", "Si", "W", "W", "Si", "Si", "W", "W", "Si", "Si", "Si", "W", "Si", "Si", "Si", "Si", "Si", "Si", "W", "W", "W", "Si", "Si", "Si", "Si", "Si", "Si", "W", "W", "W", "Si", "Si", "Si"], "cartesian_positions_angstrom": [[-1.037, 4.462, -14.558], [-5.114, 0.901, -14.558], [-0.508, 1.746, -14.329], [-5.652, 3.62, -14.31], [-3.655, 5.358, -14.316], [-2.509, 0.004, -14.303], [-1.602, 7.127, -14.478], [-4.56, -1.768, -14.482], [-3.084, 2.689, -14.35], [-6.151, 0.016, -12.48], [-2.492, 5.391, -12.257], [-3.647, -0.038, -12.239], [-4.761, 2.302, -12.256], [-1.397, 3.034, -12.248], [-5.155, -2.353, -12.188], [-7.155, 2.411, -12.19], [-3.066, 5.35, -10.444], [-3.086, -0.025, -10.421], [-4.645, -2.651, -10.398], [-7.656, 2.675, -10.391], [-4.599, 2.658, -10.394], [-1.566, 2.679, -10.381], [-6.156, 0.007, -10.274], [-1.529, -0.877, -9.816], [-4.618, 4.451, -9.851], [-3.078, 1.773, -9.78], [-4.641, -0.88, -9.722], [-1.529, 4.461, -9.725], [-6.168, -3.547, -9.767], [-6.136, 1.76, -9.708], [-1.532, -0.882, -7.908], [-4.612, 4.448, -7.926], [-3.076, 1.767, -7.886], [-6.157, -3.546, -7.88], [-4.604, -0.89, -7.845], [-1.55, 4.442, -7.849], [-6.144, 1.791, -7.838], [-3.065, -1.778, -7.254], [-3.088, 3.55, -7.252], [-1.539, 0.887, -7.249], [-1.54, 6.224, -7.238], [-6.146, 3.568, -7.248], [-6.154, -1.773, -7.234], [-4.609, 0.888, -7.228], [-1.538, 0.888, -5.353], [-3.083, 3.55, -5.354], [-6.153, -1.774, -5.344], [-1.539, 6.221, -5.347], [-3.068, -1.777, -5.355], [-4.612, 0.889, -5.341], [-6.149, 3.563, -5.352], [-6.152, -3.55, -4.723], [-1.541, 4.441, -4.726], [-4.61, -0.889, -4.724], [-6.15, 1.782, -4.725], [-1.537, -0.886, -4.722], [-3.076, 1.776, -4.723], [-4.612, 4.442, -4.722], [-6.152, -3.552, -2.836], [-1.538, 4.44, -2.836], [-4.614, -0.888, -2.836], [-6.152, 1.776, -2.836], [-1.538, -0.888, -2.836], [-3.076, 1.776, -2.836], [-4.614, 4.44, -2.836], [-4.614, -2.664, -2.205], [-6.152, 0.0, -2.205], [-3.076, 0.0, -2.205], [-4.614, 2.664, -2.205], [0.0, 0.0, -2.205], [-1.538, 2.664, -2.205], [-3.076, 5.327, -2.205], [-4.614, -2.664, -0.312], [-6.152, 0.0, -0.312], [-3.076, 0.0, -0.312], [-4.614, 2.664, -0.312], [0.0, 0.0, -0.312], [-1.538, 2.664, -0.312], [-3.076, 5.327, -0.312], [-6.152, -3.552, 0.312], [-1.538, 4.44, 0.312], [-4.614, -0.888, 0.312], [-6.152, 1.776, 0.312], [-1.538, -0.888, 0.312], [-3.076, 1.776, 0.312], [-4.614, 4.44, 0.312], [-6.152, -3.552, 2.199], [-1.538, 4.44, 2.199], [-4.614, -0.888, 2.199], [-6.152, 1.776, 2.199], [-1.538, -0.888, 2.199], [-3.076, 1.776, 2.199], [-4.614, 4.44, 2.199], [-1.538, 0.888, 2.83], [-3.076, 3.552, 2.83], [-6.152, -1.776, 2.83], [-1.538, 6.215, 2.83], [-3.076, -1.776, 2.83], [-4.614, 0.888, 2.83], [-6.152, 3.552, 2.83], [-1.538, 0.885, 4.722], [-3.078, 3.548, 4.725], [-6.153, -1.785, 4.723], [-1.534, 6.202, 4.722], [-3.078, -1.782, 4.72], [-4.611, 0.885, 4.723], [-6.157, 3.545, 4.727], [-6.156, -3.557, 5.361], [-1.536, 4.424, 5.358], [-4.618, -0.892, 5.342], [-6.152, 1.766, 5.349], [-1.533, -0.895, 5.332], [-3.073, 1.776, 5.352], [-4.62, 4.433, 5.35], [-1.529, -0.899, 7.204], [-4.62, -0.892, 7.222], [-6.154, 1.758, 7.238], [-3.073, 1.772, 7.243], [-4.624, 4.429, 7.239], [-1.537, 4.412, 7.255], [-6.158, -3.557, 7.262], [-3.068, -0.015, 7.82], [-3.073, 5.32, 7.841], [-7.69, 2.65, 7.862], [-4.619, 2.645, 7.868], [-4.622, -2.653, 7.878], [-6.157, -0.02, 7.884], [-1.543, 2.642, 7.94], [-3.044, -0.021, 9.685], [-3.079, 5.328, 9.715], [-7.683, 2.656, 9.758], [-4.614, -2.626, 9.775], [-4.627, 2.645, 9.771], [-6.16, -0.023, 9.786], [-1.548, 2.631, 9.893], [-4.616, 4.45, 10.303], [-1.524, -0.898, 10.335], [-6.172, 1.756, 10.378], [-4.568, -0.821, 10.411], [-3.131, 1.687, 10.452], [-1.58, 4.447, 10.507], [-6.093, -3.57, 10.52], [-4.596, 4.499, 12.129], [-1.279, -0.388, 12.786], [-6.39, 1.438, 12.78], [-3.824, 0.516, 12.928], [-5.933, -1.259, 12.945], [-1.724, 2.275, 12.98], [-2.22, 4.849, 13.018], [-5.443, -3.83, 13.047], [-3.518, -1.987, 13.054], [-4.151, 3.005, 13.079], [-2.275, -1.249, 15.142], [-5.38, 2.266, 15.161], [-1.268, 5.831, 15.13], [-0.236, 0.514, 15.147], [-4.872, -0.348, 15.168], [-0.752, 3.179, 15.236], [-2.79, 1.364, 15.175], [-3.282, 4.074, 15.181], [-4.37, -3.049, 15.192], [-3.296, -2.135, 17.41], [-6.386, 1.4, 17.401], [-1.755, 2.313, 17.428], [-5.355, -3.944, 17.433], [-2.306, 4.961, 17.405], [-3.83, 0.501, 17.418], [-1.29, -0.407, 17.419], [-4.355, 3.16, 17.396], [-5.892, -1.299, 17.43], [-4.838, -0.381, 19.68], [-0.256, 0.495, 19.657], [-3.286, 4.091, 19.649], [-0.77, 3.196, 19.663], [-2.276, -1.293, 19.659], [-5.362, 2.273, 19.619], [-2.79, 1.397, 19.658], [-4.355, -3.057, 19.678], [-1.302, 5.801, 19.649]]}}], "notes_on_the_results": {"notes": ["the chemical potentials given are in the middle of the range that the two crystals allow; the search could add or remove atoms at those, as if from a reservoir, and the interface energy includes what that gained; had the two crystals been their only source, with pure elements left over, the same cells would give about 2.5 J/m², or less if those elements reacted in turn"]}, "run_times": ["structure search with the learned potential PET-MAD, 3 runs (179 to 231 atoms): 784 to 1,235 s each on 16 vCPUs (AMD EPYC).", "r²SCAN relaxation in our DFT code, 2 runs (179 to 231 atoms): 118 to 349 s each on 16 vCPUs (AMD EPYC).", "r²SCAN single point in our DFT code (231 atoms): 876 s on 16 vCPUs (AMD EPYC).", "r²SCAN single point in our DFT code (179 atoms): 203 s on 16 vCPUs (Intel Xeon)."]}